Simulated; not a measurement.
{"formula": "ZnP4O11", "space_group": "P2_1/c", "property": "elastic stiffness", "method": {"name": "r²SCAN, from the stresses under small strains with the atoms relaxed, at 0 K", "program": "dft", "known_error": "In our tests of r²SCAN on semiconductors and insulators without moments, the bulk modulus was typically 6% from the measured one (167 crystals), and the shear modulus 4%, mostly too high (57)."}, "notes": ["The remaining notes are on the crystal's structure and ground state.", "The gap in r²SCAN is typically 20 to 30% too narrow, by our tests."], "caution": "Some of these results are doubtful; see the notes after them.", "values": {"bulk_modulus_GPa": null, "shear_modulus_GPa": null, "young_modulus_GPa": null, "poisson_ratio": null, "elastically_stable": null, "elastic_constants_GPa": null, "density_g_per_cm3": 2.92}, "structure": {"cell": {"a": 5.328, "b": 22.305, "c": 7.438, "beta": 110.21}, "sites": [["Zn", "4e", 0.006, 0.114, 0.3694], ["P", "4e", 0.3058, 0.072, 0.8105], ["P", "4e", 0.321, 0.6784, 0.5544], ["P", "4e", 0.3884, 0.6953, 0.9685], ["P", "4e", 0.3996, 0.0356, 0.2062], ["O", "4e", 0.0703, 0.0756, 0.6371], ["O", "4e", 0.0845, 0.6551, 0.4036], ["O", "4e", 0.1763, 0.6839, 0.0494], ["O", "4e", 0.214, 0.0448, 0.3108], ["O", "4e", 0.229, 0.0455, 0.9789], ["O", "4e", 0.2506, 0.6939, 0.736], ["O", "4e", 0.3416, 0.5663, 0.2509], ["O", "4e", 0.3601, 0.1615, 0.4777], ["O", "4e", 0.4272, 0.1359, 0.881], ["O", "4e", 0.4462, 0.5367, 0.7027], ["O", "4e", 0.4621, 0.7339, 0.5013]], "relaxed_in": "r²SCAN", "starting_structure": "a measured one from the Crystallography Open Database"}, "ground_state": {"method": "r²SCAN", "program": "dft", "energy_above_hull_meV_per_atom": 0, "magnetic_order": "none"}, "notes_on_the_results": {"notes": ["A strain of about 1% moves atoms by up to 0.19 Å, too far for the stresses to be taken as linear in it, so there are no reliable elastic constants. The crystal is very soft along that motion, or unstable. Atoms of the site O8, counting that element's sites in the structure's order, move furthest, one of them roughly along [21−1], under the strain ε₅ = +1.5%, ε₆ = −1.5% (x along a and y in the plane of a and b).", "A linear fit to the stresses all the same gives, in GPa, C₁₁ = 55.6, C₁₂ = 16.8, C₁₃ = 22.0, C₂₂ = 113, C₂₃ = 46.1, C₃₃ = 113, C₄₄ = 34.3, C₅₅ = 16.6, C₆₆ = 15.8, C₁₅ = 3.8, C₂₅ = −5.9, C₃₅ = 10.5, C₄₆ = −7.0 (atoms relaxed under strains of about 1%, x along a and y in the plane of a and b). Hill's mean of those gives a bulk modulus of 45.8 GPa and a shear modulus of 23.5 GPa. These numbers may be far off, and don't count as results."]}, "run_times": {"this_property": ["r²SCAN relaxation in a fixed cell for the elastic constants, 8 runs (64 atoms, 24 k-points): from 45 s (7 steps) to 77 s (8 steps) on 16 vCPUs, summing to 8.5 min."]}}